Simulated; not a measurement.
{"property": "migration barrier of a dopant or an impurity", "host": "Ti", "host_structure": "hcp", "guest": "Mo", "defect": "Mo on a site of Ti, paired with a vacancy of Ti", "definition": "The highest point of the lowest path that was found on which the guest can travel without end in at least one direction, counted from the defect's lowest form (a form is a relaxed local minimum). As for diffusion in equilibrium, the path needn't pass through that form, though a guest that starts there has to get out of it first. Only paths on which the vacancy stays within 4.2 Å of the guest's site count, so the path has any way that the vacancy needs round the guest as well as their exchange. It leaves out the energy to form the vacancy.", "method": "Plane-wave PAW DFT in our DFT code, on the host's r²SCAN lattice, with the supercell fixed and all atoms free. Forms were relaxed from many starts and joined by climbing-image elastic bands, in r²SCAN at 420 eV, in 96 sites with 2×2×2 k-points. In all it took 29 relaxations and 30 bands in r²SCAN. r²SCAN's barrier is from single points on the deciding structures, at 520 eV with 4×4×3 k-points. It has no spin polarisation. There is no zero-point, thermal, spin–orbit or added dispersion term.", "known_errors": "r²SCAN missed 10 measured activation energies of solutes in Cu and Al by 0.23 eV on average (at worst 0.56 too low). No other host was checked. The search can miss a lower form or path. A second one, with other random starts and twice the effort, moved 3 of 97 barriers by over 0.1 eV. VASP, on the same structures, came within 0.02 eV of 18 r²SCAN barriers of closed-shell defects in hosts with a gap, on average, and 0.11 at worst.", "migration_barrier_eV": {"r2SCAN": 0.41}, "r2SCAN_barrier_is_for_travel": "in all three dimensions, to within about 0.05 eV", "highest_hop_in_which_the_guest_moves": {"top_over_the_lowest_form_eV": {"r2SCAN": 0.41}, "top_over_its_own_lower_end_in_r2SCAN_as_relaxed_eV": 0.41}, "diffusion_by_thermal_vacancies": {"about": "The activation energy is the formation energy, less the binding (positive if they attract), plus the migration barrier, all in r²SCAN.", "r2SCAN_vacancy_formation_eV": 2.34, "r2SCAN_binding_of_the_lowest_pair_eV": 0.16, "r2SCAN_activation_energy_eV": 2.59}, "directions": {"about": "These are r²SCAN's as relaxed, and those by extent count from form A. Directions and planes are in the conventional cell, and stand for their equivalents, which together may span more dimensions than one path does. All but the lowest had a lighter search, and so are upper bounds.", "r2SCAN_barriers_by_extent_of_travel_eV": {"within the (0 0 1) plane": 0.4, "in all three dimensions": 0.41}}, "path": {"about": "Structures and energies here are r²SCAN's as relaxed, before the final single points, and energies count from form A. A letter stands for all of a form's copies by symmetry, and a hop may be taken either way. Up to five of the lowest forms are listed, with those on the path. Other atoms than those named may lie well off their sites.", "forms": {"A": {"r2SCAN_energy_eV": 0.0, "is": "Mo 0.3 Å from a site of Ti, with a site of Ti empty 2.9 Å from its own. Nearest to the guest are 6 Ti at 2.68 to 2.79 Å and 5 Ti at 3.01 to 3.07 Å."}, "B": {"r2SCAN_energy_eV": 0.0, "is": "Mo on a site of Ti, with a site of Ti empty 2.9 Å from its own. Nearest to the guest are 11 Ti at 2.72 to 3.12 Å."}, "C": {"r2SCAN_energy_eV": 0.03, "is": "Mo on a site of Ti, with a site of Ti empty 2.9 Å from its own. Nearest to the guest are 11 Ti at 2.69 to 3.17 Å."}, "D": {"r2SCAN_energy_eV": 0.07, "is": "Mo on a site of Ti, with a site of Ti empty 4.1 Å from its own. Nearest to the guest are 12 Ti at 2.74 to 3.09 Å."}, "E": {"r2SCAN_energy_eV": 0.34, "is": "Mo between the sites, which leaves two sites empty, 2.9 Å apart. Nearest to the guest are 4 Ti at 2.56 Å."}}, "hops": [{"hop": 1, "between": ["A", "B"], "largest_moves": "Ti by 2.6 Å and Mo by 0.6 Å", "r2SCAN_energies_along_it_eV": [0.0, 0.05, 0.17, 0.33, 0.28, 0.15, 0.05, 0.04, 0.0]}, {"hop": 2, "between": ["A", "E"], "largest_moves": "Mo by 1.6 Å", "r2SCAN_energies_along_it_eV": [0.0, 0.15, 0.41, 0.36, 0.34], "is_the_highest": true, "its_moments_or_occupations_change_on_the_way": true}], "a_sequence_of_hops_that_repeats": [1, 1, 2, 2], "at_the_highest_saddle": "Nearest to the guest are 4 Ti at 2.58 to 2.66 Å and 2 Ti at 3.05 Å."}, "r2SCAN_as_relaxed_by_sites_in_the_supercell_eV": {"96": 0.4}, "structures": {"about": "The cells are the host's r²SCAN ones. The atoms are those within 4.5 Å of the guest, in Å from it, as r²SCAN relaxed them. The saddle needn't lie beside the lowest form.", "space_group": "P6_3/mmc (194)", "conventional_cell_ang": [[2.935, 0.0, 0.0], [-1.468, 2.542, 0.0], [0.0, 0.0, 4.639]], "supercell_ang": [[11.742, 0.0, 0.0], [-5.871, 10.168, 0.0], [0.0, 0.0, 13.918]], "lowest_form": ["Mo 0.00 0.00 0.00", "Ti -2.67 -0.21 -0.02", "Ti -1.15 2.43 -0.02", "Ti -1.08 -1.12 2.22", "Ti 0.44 1.50 2.22", "Ti -1.13 -1.03 -2.33", "Ti 0.34 1.50 -2.33", "Ti -1.17 -2.77 -0.06", "Ti 1.82 2.41 -0.06", "Ti 1.75 -1.00 -2.28", "Ti 1.64 -2.59 0.07", "Ti 3.07 -0.10 0.08", "Ti -2.53 1.47 2.25", "Ti -2.59 1.51 -2.31", "Ti 0.26 -3.62 2.31", "Ti 3.27 1.60 2.31", "Ti 0.33 -3.59 -2.37", "Ti 3.28 1.52 -2.37"], "highest_saddle": ["Mo 0.00 0.00 0.00", "Ti -0.35 1.97 1.62", "Ti -1.88 -0.68 1.62", "Ti 1.07 -2.32 -0.74", "Ti 2.55 0.23 -0.74", "Ti 1.16 2.72 -0.74", "Ti -1.78 -2.36 -0.74", "Ti 1.12 -0.65 -3.02", "Ti -1.82 2.67 -0.72", "Ti -3.23 0.24 -0.72", "Ti -0.34 1.81 -2.94", "Ti -1.74 -0.62 -2.94", "Ti 2.50 1.92 1.58", "Ti -0.41 -3.13 1.58", "Ti -0.33 0.19 3.81", "Ti -3.30 1.91 1.61", "Ti 4.01 -0.68 1.56", "Ti 2.59 -3.13 1.56", "Ti 2.63 1.89 -3.09", "Ti -0.32 -3.23 -3.09"]}, "warnings_in_any_run_including_those_set_aside": {"cutoff_below_recommended": "The cutoff of 420 eV is below the recommended 500 eV.", "neb_end_point": "The last end point is at least 0.345 eV higher than another geometry on the same side of the energy maximum, so the barrier from this end point is underestimated.", "neb_electronic_states": "The barrier may be based on energies from two different electronic states."}, "run_times": ["a stretch of the search, which is many r²SCAN relaxations and elastic bands, in our DFT code, 6 runs (95 atoms): 6,221 to 7,705 s each on 16 vCPUs (AMD EPYC).", "r²SCAN single point, at the higher cutoff and on the finer mesh, in our DFT code, 7 runs (95 atoms): 258 to 478 s each on 16 vCPUs (AMD EPYC).", "r²SCAN relaxation and single point of a cell without the pair, in our DFT code, 3 runs (95 to 96 atoms): 350 to 499 s each on 16 vCPUs (AMD EPYC)."]}